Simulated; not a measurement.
{"formula": "CdSnAs2", "space_group": "I-42d", "property": "phonon-limited electrical resistivity", "method": {"name": "An attempt at harmonic phonons and their coupling to the electrons by linear response in PBEsol, with spin–orbit coupling", "program": "dft", "known_error": "In our tests on 16 heavy metals it gave 0.6 to 1.3 times the measured resistivities, and typically 0.85 times."}, "notes": ["It's in PBEsol since the DFT code's linear response in r²SCAN doesn't take spin–orbit coupling."], "caution": "Some of these results are doubtful; see the notes after them.", "values": {"resistivity_300K_microohm_cm": null}, "structure": {"cell": {"a": 6.116, "c": 11.964}, "sites": [["Cd", "4a", 0, 0, 0], ["Sn", "4b", 0, 0, 0.5], ["As", "8d", 0.2541, 0.25, 0.125]], "relaxed_in": "r²SCAN+rVV10", "starting_structure": "a calculated one from the Materials Project"}, "ground_state": {"method": "r²SCAN+rVV10", "program": "dft", "energy_above_hull_meV_per_atom": 0, "magnetic_order": "none"}, "notes_on_the_results": {"notes": ["No value is given. On its mesh of k-points, and without spin–orbit coupling, PBEsol gives it a gap of about 0.1 eV, so the linear response wasn't started. The crystal may be a semiconductor, or a semimetal whose small pockets that mesh misses.", "The run wasn't on the structure given, but on the one to which it relaxes again in PBEsol without dispersion forces or spin–orbit coupling.", "The remaining notes are on the crystal's structure and ground state.", "The ground state's bands, in r²SCAN+rVV10, touch or overlap only slightly, and that functional can close a real gap."]}, "run_times": {"this_property": ["PBEsol single point, 3 runs (8 atoms): from 8 s (75 k-points) to 13 s (200 k-points) on 4 vCPUs (AMD EPYC), summing to 33 s.", "PBEsol relaxation (8 atoms, 75 k-points, 5 steps): 11 s on 4 vCPUs (AMD EPYC).", "Together these used 2.9 vCPU-minutes."]}}